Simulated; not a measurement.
{"formula": "Ca11Al14O32", "space_group": "C2", "property": "surface energy and band edges", "of": {"face": "(1 1 0)", "terminations": ["CaAlO2, with 2 O at 0.25 Å beneath it as cut", "O, with O at 0.17 Å and Ca2Al at 0.57 Å beneath it as cut"]}, "method": {"name": "r²SCAN on a slab, with HSE06 for the band edges that are marked so", "program": "dft", "known_error": "We haven't tested such a face's values against measurement."}, "notes": ["The cut parts groups that share a corner in the crystal, and leaves the bridging O on only one of them. Such a face may bond again in a way that wasn't found, and lie much lower.", "The cut breaks 9.8 Ca–O (2.33 to 2.61 Å) and 3.9 Al–O (1.73 to 1.79 Å) bonds per nm², for the two new faces together.", "The slab's two sides differ, so its energy and stress are their means, and any pair of numbers is in the order of the terminations.", "The slab is bare and stoichiometric. A learned potential (PET-OMat) chose its cut and starting positions, from which r²SCAN relaxed it, with its middle held. A reconstruction may have been missed.", "The remaining notes are on the crystal's structure and ground state.", "The gap in r²SCAN is typically 20 to 30% too narrow, by our tests."], "caution": "Some of these results are doubtful; see the notes after them.", "structure": {"cell": {"a": 16.972, "b": 11.986, "c": 11.945, "beta": 134.74}, "sites": [["Ca", "2a", 0, 0, 0], ["Ca", "2a", 0, 0.4742, 0], ["Ca", "2b", 0, 0.7275, 0.5], ["Ca", "4c", 0.1124, 0.8637, 0.8609], ["Ca", "4c", 0.1338, 0.3558, 0.3882], ["Ca", "4c", 0.2477, 0.1111, 0.6321], ["Ca", "4c", 0.2499, 0.6098, 0.8871], ["Al", "2a", 0, 0.7359, 0], ["Al", "2b", 0, 0.9886, 0.5], ["Al", "4c", 0.017, 0.5936, 0.2498], ["Al", "4c", 0.0176, 0.1269, 0.2868], ["Al", "4c", 0.1255, 0.3592, 0.8735], ["Al", "4c", 0.2263, 0.8772, 0.2124], ["Al", "4c", 0.2325, 0.8434, 0.7496], ["Al", "4c", 0.2492, 0.6098, 0.6251], ["O", "4c", 0.0325, 0.2602, 0.7382], ["O", "4c", 0.0434, 0.4652, 0.8492], ["O", "4c", 0.0556, 0.6449, 0.1548], ["O", "4c", 0.0622, 0.0582, 0.4525], ["O", "4c", 0.0644, 0.6787, 0.748], ["O", "4c", 0.0683, 0.0458, 0.8844], ["O", "4c", 0.0948, 0.8274, 0.034], ["O", "4c", 0.1008, 0.8968, 0.6555], ["O", "4c", 0.1475, 0.5534, 0.436], ["O", "4c", 0.1497, 0.1633, 0.3613], ["O", "4c", 0.1805, 0.4235, 0.2456], ["O", "4c", 0.1918, 0.0145, 0.2232], ["O", "4c", 0.1926, 0.7106, 0.6571], ["O", "4c", 0.2148, 0.4128, 0.8607], ["O", "4c", 0.2174, 0.3052, 0.0659], ["O", "4c", 0.2189, 0.2957, 0.6302]], "relaxed_in": "r²SCAN", "starting_structure": "a calculated one from the Materials Project", "slab": {"atoms": 171, "thickness_A": 25.5, "surface_cell": {"a": 10.39, "b": 10.39, "gamma": 70.2}}}, "values": {"mean_surface_energy_J_per_m2": 1.33, "ionisation_energy_eV": null, "electron_affinity_eV": null, "mean_tensile_surface_stress_averaged_over_directions_N_per_m": 0.1, "outer_atoms_move_out_from_slab_middle_A": [{"O": {"least": -0.4, "greatest": 0.32}, "Al": -0.17, "Ca": -0.35}, {"O": -0.27}]}, "ground_state": {"method": "r²SCAN", "program": "dft", "energy_above_hull_meV_per_atom": 14, "magnetic_order": "none"}, "notes_on_the_results": {"notes": ["Once relaxed, the slab seems to have an electric field inside, which tilts its levels from one face to the other. So its levels are unreliable, and aren't given as values.", "Relaxing moves O atoms by up to 1.1 Å, so the values are of a face that has rearranged, and may no longer end as it was cut.", "The slab has a gap of at most 0.8 eV, because its faces have states of their own or charge passes between them. Moments or a larger reconstruction could widen the gap and lower the energy."]}, "run_times": {"this_property": ["The learned potential PET-OMat, first guess at the structure, which DFT may not use (57 atoms): 12 s on 4 vCPUs (Intel Xeon).", "The learned potential PET-OMat, screening and relaxations of candidate slabs, 7 runs: from 2.3 min (at most 128 atoms, 1 face) to 16 min (at most 200 atoms, 6 faces) on 16 vCPUs, summing to 48 min.", "r²SCAN single point, 29 runs: from 11 s (57 atoms, 12 k-points) to 15 min (171 atoms, 36 k-points, cell with vacuum) on 16 vCPUs (AMD EPYC), summing to 2.2 h.", "r²SCAN single point (57 atoms, 12 k-points): 14 s on 16 vCPUs (AMD EPYC).", "r²SCAN single point (57 atoms, 16 k-points): 65 s on 4 vCPUs (Intel Xeon 6975P-C).", "r²SCAN relaxation in a fixed cell, 4 runs (cell with vacuum): from 68 s (114 atoms, 4 k-points, 7 steps) to 6.2 min (171 atoms, 9 k-points, 7 steps) on 16 vCPUs (AMD EPYC), summing to 12 min.", "r²SCAN single point with band energies, 3 runs: from 11 s (57 atoms, 2×2×2 k-mesh, bands at 1 k-point) to 6.5 min (171 atoms, 9 k-points, bands at 14 k-points, cell with vacuum) on 16 vCPUs (AMD EPYC), summing to 10 min.", "HSE06 single point (57 atoms, 2×2×2 k-mesh): 27 s on 32 vCPUs (Intel Xeon).", "HSE06 single point (114 atoms, 4 k-points, cell with vacuum): 3.4 min on 16 vCPUs (AMD EPYC).", "Together these used 55 vCPU-hours.", "These runs were for 7 cuts of its faces together."]}}